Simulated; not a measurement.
{"subject": "A step of wet etching: the Si–C bond of SiF₃–CF₃, attacked in water by HF₂⁻, with 3 further water molecules", "context": "The cluster is a free molecule that stands for one site of a low-k film, as made or after a plasma, with no lattice to hold it. The etchant is met in buffered and dilute HF. Clusters and etchants are crossed systematically, so this needn't be a workable etch, and one step's rate isn't a film's etch rate.", "cluster_smiles": "F[Si:1](F)(F)[C:2](F)(F)F", "etchant_smiles": "[F-:3].F", "numbered_atoms": "1 is the centre, 2 leaves it, and 3 or an atom like it attacks. Protons on N, O, S and halogens are free to move, so the names are of the starting forms.", "total_charge": -1, "method": {"search": "A learned potential (OrbMol-v2), with a correction for the solvent that we fitted to DFT, searched at random for the complexes, intermediates and saddles, with protons passing directly or by way of the other molecules. It kept only paths on which the named etchant breaks the named bond, though a water may bind the centre too, and which leave the cluster's other bonds whole. So an attack by another of the molecules, on another bond or on a capping group may be faster. Most of that search ran on a quicker network that we taught to copy the potential, which then refined the lowest. All structures are closed shells, so no path by way of radicals, or of the solid's own electrons and holes, was searched.", "structures_and_vibrations": "B3LYP-D4 in PySCF, in a C-PCM continuum of water with SMD's radii (but at least 2 Å for metals), then converged the lowest candidates, followed each saddle downhill to both its ends by relaxations in short steps, and gave the vibrations, by differences of its forces. Its basis is def2-SVP on H to F, and def2-TZVP on heavier atoms without the main groups' f functions, with diffuse functions on N, chalcogens and halogens. Every structure, vibration and energy here is from DFT or beyond. ", "energies": "Final energies are single points by PySCF, in the def2-TZVPD basis with density fitting, in SMD's continuum of water at 25 °C, with SMD18's radii for Br and I and at least 2 Å for each metal. Elements past Kr have def2's scalar-relativistic core potentials, and there is no other relativity, no spin–orbit coupling and no counterpoise correction. The second continuum is C-PCM, with 1.2 times the van der Waals radii (1.32 Å for H, and at least 2.4 Å for metals) and no surface tensions. The values in a vacuum are on the same structures. There most ions with two or more negative charges don't bind their last electrons, which only the basis holds in. CCSD(T) is a composite estimate of its basis limit in a vacuum, with ωB97M-V's solvation energy added: Hartree–Fock in quadruple zeta, MP2's correlation extrapolated from triple and quadruple zeta (both by PySCF), and Psi4's DLPNO-CCSD(T) less its local MP2 in triple zeta, with its normal cut-offs, but for a tight one on pairs and looser ones on triples. The bases are jun-cc-pV(n+d)Z for H, B to F and Al to Cl, cc-pwCVnZ for the d block, and aug-cc-pwCVnZ less its highest diffuse shell for the heavier p block, with core potentials from Cu on. The d block's outer cores and the heavier p block's d shells are correlated, and other cores are frozen. On 14 small reactions of ours, the local approximation was 0.014 eV (0.6% of their mean size) from canonical CCSD(T) on average, and at most 0.04 eV (3%), and bound every complex a little too weakly.", "charges_and_bond_orders": "Charges, Wiberg's bond orders (both in intrinsic atomic orbitals) and frontier levels are ωB97M-V's in SMD. Atoms are numbered by their lines in that point's own structure, and angles are in degrees.", "free_energies": "A free energy adds to each method's energy the zero-point and thermal terms of a rigid rotor and harmonic oscillator, with Grimme's free-rotor entropy for soft modes, at 1 mol/L. Each state is the lowest arrangement that was found for it, with no symmetry number or entropy of conformers, so values are for one bond. Changes of conformer and of hydrogen bonds, the moves of protons away from an intermediate's centre or within the reactants' and products' complexes, and a metal's uptake of water are all taken to be fast.", "barriers_and_rates": "The barrier is the largest rise in free energy along the path, from the separate reactants, their complex, or any intermediate that is reached before that rise's top. B3LYP-D4, with estimated thermal terms, judges which minima off the path are so reached. But where such a minimum seemed deep enough to raise the barrier, and its way in lay within about 30 kJ/mol of that top, ωB97M-V at 25 °C settles it for all methods. Every method's barrier is along the path that is lowest by ωB97M-V, which needn't be its own lowest. Rates are Eyring's, with no tunnelling or recrossing. The continuum is that of pure water at 25 °C at every temperature, which is a rough stand-in for a hot or concentrated bath, and its own entropy is counted in the energy. Bringing molecules together costs a gas's entropy here, so a barrier from the separate reactants probably grows too fast with temperature, by roughly 15 kJ/mol in 100 K, and these rates give no reliable activation energy."}, "known_errors": "These calculations missed their check against measurements, in every method. On 31 measured rates of molecules in water, ωB97M-V's barriers are 13 kJ/mol (17%) off on average, which is over a hundredfold in rate. It orders 49 of 53 clearly different pairs of molecules' rates rightly, but its differences are about as far off as the measured ones are large. Against 19 etch rates of Si, Ge and their compounds, each taken as one site's barrier, it's 27 kJ/mol (30%) off, and orders only 16 of 21 clear pairs rightly, so it doesn't predict selectivities. Its 22 activation energies are 30 kJ/mol (51%) too low on average. No molecule tested an oxidation, fluoride's attack on Si, or any bond of Si or Ge but Si–O, and nothing tested HfO₂, ZrO₂, a low-k film or any III–V compound but AlN. In our own tests, three new searches in place of the one, with an earlier and less thorough way of following them up, moved 102 barriers by 4 kJ/mol (6%) on average, 13 of them by over 10, and by at most 26. Converging and vibrating the structures again in a triple-zeta basis on every atom moved 21 smaller cases' barriers by 1.2 kJ/mol (1.4%) on average, and by at most 4. The forces leave out the grid's response. Adding it, on a finer grid, moved 34 structures' free energies by 0.3 kJ/mol on average (0.4% of a typical barrier), and by at most 3.", "separate_reactants": {"about": "The zero of every level is the cluster alone at 1 mol/L, and the etchant together with its waters at 1 mol/L, each in the continuum. The etchant's waters are arranged as in a further search, for forms with fewer hydrogen bonds, whose softer vibrations lower the free energy. ", "cluster": {"centre": "Si5", "centre's_charge": 2.01, "centre's_neighbours": [{"atoms": "Si5–C2", "group": "C(F)(F)(F), which leaves", "length_ang": 1.914, "bond_order": 0.72, "charge": 0.57}, {"atoms": "Si5–F6", "group": "F", "length_ang": 1.575, "bond_order": 0.68, "charge": -0.55, "hydrogen_bonds_accepted": 0, "angle_from_the_leaving_atom": 109}, {"atoms": "Si5–F7", "group": "F", "length_ang": 1.575, "bond_order": 0.68, "charge": -0.55, "hydrogen_bonds_accepted": 0, "angle_from_the_leaving_atom": 109}, {"atoms": "Si5–F8", "group": "F", "length_ang": 1.576, "bond_order": 0.68, "charge": -0.55, "hydrogen_bonds_accepted": 0, "angle_from_the_leaving_atom": 109}], "highest_filled_eV": -12.898, "lowest_empty_eV": 0.745}, "etchant_with_its_waters": {"molecules": "HF₂⁻ + 3 H₂O", "highest_filled_eV": -11.33, "imaginary_modes_counted_as_real_per_cm": ["52i"]}}, "mechanism": "associative: the centre takes a new group, and the bond breaks afterwards", "lowest_path_found": [{"point": "held point 1", "what": "No lower saddle was found for this part, in which Si2–F9 forms. In its place this is the structure relaxed with Si2–F9 held apart, from which DFT falls to the bonded side when it's let go.", "force_left_on_that_bond_eV_per_ang": 0.11, "free_energy_at_25_C_kJ_per_mol": {"ωB97M-V": 38.5, "PBE0-D3(BJ)": 38.3, "r²SCAN-D4": 32.6, "LC-ωPBE-D3(BJ)": 41.8, "ωB97M-V in C-PCM": 37.7}, "energy_without_thermal_terms_by_ωB97M-V_kJ_per_mol": -23.4, "centre": "Si2", "centre's_charge": 1.99, "centre's_neighbours": [{"atoms": "Si2–C5", "group": "C(F)(F)(F), which leaves", "length_ang": 1.914, "bond_order": 0.71, "charge": 0.57}, {"atoms": "Si2–F1", "group": "F", "length_ang": 1.573, "bond_order": 0.68, "charge": -0.55, "hydrogen_bonds_accepted": 0, "angle_from_the_leaving_atom": 108}, {"atoms": "Si2–F3", "group": "F", "length_ang": 1.574, "bond_order": 0.68, "charge": -0.55, "hydrogen_bonds_accepted": 0, "angle_from_the_leaving_atom": 108}, {"atoms": "Si2–F4", "group": "F", "length_ang": 1.574, "bond_order": 0.68, "charge": -0.55, "hydrogen_bonds_accepted": 0, "angle_from_the_leaving_atom": 108}, {"atoms": "Si2–F9", "group": "F", "length_ang": 3.276, "bond_order": 0.03, "charge": -0.64, "hydrogen_bonds_accepted": 2, "angle_from_the_leaving_atom": 179}]}, {"point": "intermediate 1", "what": "an adduct", "molecules": "SiCF₇⁻ + HF + 3 H₂O", "free_energy_at_25_C_kJ_per_mol": {"ωB97M-V": -64.5, "PBE0-D3(BJ)": -57.4, "r²SCAN-D4": -68.4, "LC-ωPBE-D3(BJ)": -56.1, "ωB97M-V in C-PCM": -65.1}, "energy_without_thermal_terms_by_ωB97M-V_kJ_per_mol": -141.7, "centre": "Si2", "centre's_charge": 1.94, "centre's_neighbours": [{"atoms": "Si2–C5", "group": "C(F)(F)(F), which leaves", "length_ang": 1.971, "bond_order": 0.62, "charge": 0.54}, {"atoms": "Si2–F1", "group": "F", "length_ang": 1.632, "bond_order": 0.58, "charge": -0.6, "hydrogen_bonds_accepted": 0, "angle_from_the_leaving_atom": 90}, {"atoms": "Si2–F3", "group": "F", "length_ang": 1.64, "bond_order": 0.57, "charge": -0.59, "hydrogen_bonds_accepted": 1, "angle_from_the_leaving_atom": 89}, {"atoms": "Si2–F4", "group": "F", "length_ang": 1.631, "bond_order": 0.59, "charge": -0.6, "hydrogen_bonds_accepted": 0, "angle_from_the_leaving_atom": 90}, {"atoms": "Si2–F9", "group": "F", "length_ang": 1.681, "bond_order": 0.54, "charge": -0.6, "hydrogen_bonds_accepted": 1, "angle_from_the_leaving_atom": 179}]}, {"point": "saddle 1", "what": "Between the two ends of its descents, Si2–F10 forms, H16 moves from F10 to O11 and H18 moves from O11 to O12.", "unstable_mode_per_cm": "54i", "that_mode_mostly_changes": ["Si2–F10"], "free_energy_at_25_C_kJ_per_mol": {"ωB97M-V": -56.5, "PBE0-D3(BJ)": -44.8, "r²SCAN-D4": -58.0, "LC-ωPBE-D3(BJ)": -45.7, "ωB97M-V in C-PCM": -58.3}, "energy_without_thermal_terms_by_ωB97M-V_kJ_per_mol": -131.1, "centre": "Si2", "centre's_charge": 1.93, "centre's_neighbours": [{"atoms": "Si2–C5", "group": "C(F)(F)(F), which leaves", "length_ang": 1.977, "bond_order": 0.63, "charge": 0.54}, {"atoms": "Si2–F1", "group": "F", "length_ang": 1.644, "bond_order": 0.56, "charge": -0.6, "hydrogen_bonds_accepted": 0, "angle_from_the_leaving_atom": 88}, {"atoms": "Si2–F3", "group": "F", "length_ang": 1.63, "bond_order": 0.58, "charge": -0.61, "hydrogen_bonds_accepted": 0, "angle_from_the_leaving_atom": 93}, {"atoms": "Si2–F4", "group": "F", "length_ang": 1.643, "bond_order": 0.57, "charge": -0.61, "hydrogen_bonds_accepted": 0, "angle_from_the_leaving_atom": 88}, {"atoms": "Si2–F9", "group": "F", "length_ang": 1.679, "bond_order": 0.54, "charge": -0.6, "hydrogen_bonds_accepted": 1, "angle_from_the_leaving_atom": 172}, {"atoms": "Si2–F10", "group": "FH", "length_ang": 2.906, "bond_order": 0.05, "charge": -0.57, "hydrogen_bonds_accepted": 0, "angle_from_the_leaving_atom": 92}], "other_changing_bonds": [{"atoms": "F10–H16", "length_ang": 1.004, "bond_order": 0.56}, {"atoms": "O11–H16", "length_ang": 1.436, "bond_order": 0.25}]}, {"point": "intermediate 2", "what": "an adduct", "molecules": "SiCF₈²⁻ + H₃O⁺ + 2 H₂O", "free_energy_at_25_C_kJ_per_mol": {"ωB97M-V": -92.6, "PBE0-D3(BJ)": -77.5, "r²SCAN-D4": -97.2, "LC-ωPBE-D3(BJ)": -80.3, "ωB97M-V in C-PCM": -82.4}, "energy_without_thermal_terms_by_ωB97M-V_kJ_per_mol": -183.9, "centre": "Si2", "centre's_charge": 1.88, "centre's_neighbours": [{"atoms": "Si2–C5", "group": "C(F)(F)(F), which leaves", "length_ang": 2.001, "bond_order": 0.6, "charge": 0.54}, {"atoms": "Si2–F1", "group": "F", "length_ang": 1.69, "bond_order": 0.51, "charge": -0.65, "hydrogen_bonds_accepted": 0, "angle_from_the_leaving_atom": 93}, {"atoms": "Si2–F3", "group": "F", "length_ang": 1.725, "bond_order": 0.46, "charge": -0.62, "hydrogen_bonds_accepted": 1, "angle_from_the_leaving_atom": 89}, {"atoms": "Si2–F4", "group": "F", "length_ang": 1.717, "bond_order": 0.49, "charge": -0.61, "hydrogen_bonds_accepted": 1, "angle_from_the_leaving_atom": 176}, {"atoms": "Si2–F9", "group": "F", "length_ang": 1.754, "bond_order": 0.44, "charge": -0.6, "hydrogen_bonds_accepted": 1, "angle_from_the_leaving_atom": 87}, {"atoms": "Si2–F10", "group": "F", "length_ang": 1.692, "bond_order": 0.5, "charge": -0.65, "hydrogen_bonds_accepted": 0, "angle_from_the_leaving_atom": 91}]}, {"point": "saddle 2", "what": "Between the two ends of its descents, Si2–C5 breaks, H14 moves from O13 to C5 and H19 moves from O11 to O13.", "unstable_mode_per_cm": "120i", "that_mode_mostly_changes": ["Si2–C5", "C5–H14"], "free_energy_at_25_C_kJ_per_mol": {"ωB97M-V": 13.8, "PBE0-D3(BJ)": 33.1, "r²SCAN-D4": 6.5, "LC-ωPBE-D3(BJ)": 35.7, "ωB97M-V in C-PCM": 24.8}, "energy_without_thermal_terms_by_ωB97M-V_kJ_per_mol": -64.5, "centre": "Si2", "centre's_charge": 2.03, "centre's_neighbours": [{"atoms": "Si2–C5", "group": "C(F)(F)(F), which leaves", "length_ang": 2.928, "bond_order": 0.15, "charge": 0.39}, {"atoms": "Si2–F1", "group": "F", "length_ang": 1.657, "bond_order": 0.56, "charge": -0.62, "hydrogen_bonds_accepted": 0, "angle_from_the_leaving_atom": 75}, {"atoms": "Si2–F3", "group": "F", "length_ang": 1.658, "bond_order": 0.56, "charge": -0.62, "hydrogen_bonds_accepted": 0, "angle_from_the_leaving_atom": 81}, {"atoms": "Si2–F4", "group": "F", "length_ang": 1.679, "bond_order": 0.53, "charge": -0.59, "hydrogen_bonds_accepted": 1, "angle_from_the_leaving_atom": 79}, {"atoms": "Si2–F9", "group": "F", "length_ang": 1.636, "bond_order": 0.58, "charge": -0.62, "hydrogen_bonds_accepted": 0, "angle_from_the_leaving_atom": 172}, {"atoms": "Si2–F10", "group": "F", "length_ang": 1.67, "bond_order": 0.54, "charge": -0.62, "hydrogen_bonds_accepted": 0, "angle_from_the_leaving_atom": 91}], "other_changing_bonds": [{"atoms": "C5–H14", "length_ang": 1.899, "bond_order": 0.13}, {"atoms": "O11–H19", "length_ang": 1.082, "bond_order": 0.56}, {"atoms": "O13–H19", "length_ang": 1.393, "bond_order": 0.27}]}, {"point": "the products' complex", "molecules": "SiH₂OF₅⁻ + CHF₃ + 2 H₂O", "free_energy_at_25_C_kJ_per_mol": {"ωB97M-V": -198.4, "PBE0-D3(BJ)": -180.7, "r²SCAN-D4": -198.2, "LC-ωPBE-D3(BJ)": -187.7, "ωB97M-V in C-PCM": -196.1}, "energy_without_thermal_terms_by_ωB97M-V_kJ_per_mol": -286.1, "centre": "Si2", "centre's_charge": 2.01, "centre's_neighbours": [{"atoms": "Si2–C5", "group": "CH(F)(F)(F), which leaves", "length_ang": 4.049, "bond_order": 0, "charge": 0.83}, {"atoms": "Si2–F1", "group": "F", "length_ang": 1.681, "bond_order": 0.52, "charge": -0.65, "hydrogen_bonds_accepted": 0}, {"atoms": "Si2–F3", "group": "F", "length_ang": 1.694, "bond_order": 0.51, "charge": -0.64, "hydrogen_bonds_accepted": 0}, {"atoms": "Si2–F4", "group": "F", "length_ang": 1.676, "bond_order": 0.54, "charge": -0.64, "hydrogen_bonds_accepted": 0}, {"atoms": "Si2–F9", "group": "F", "length_ang": 1.717, "bond_order": 0.48, "charge": -0.61, "hydrogen_bonds_accepted": 1}, {"atoms": "Si2–F10", "group": "F", "length_ang": 1.685, "bond_order": 0.52, "charge": -0.65, "hydrogen_bonds_accepted": 0}, {"atoms": "Si2–O11", "group": "OH₂", "length_ang": 1.913, "bond_order": 0.38, "charge": -0.7, "hydrogen_bonds_accepted": 0}]}], "barrier": {"at_25_C_kJ_per_mol": {"ωB97M-V": 106.5, "PBE0-D3(BJ)": 110.6, "r²SCAN-D4": 103.8, "LC-ωPBE-D3(BJ)": 116.0, "ωB97M-V in C-PCM": 107.2}, "range_over_the_methods_kJ_per_mol": 12.2, "that_range_as_percent_of_ωB97M-V's_barrier": 11, "by_ωB97M-V_it_runs": "from intermediate 2 to saddle 2", "its_parts_by_ωB97M-V_kJ_per_mol": {"energy_in_a_vacuum": 125.1, "the_continuum": -5.6, "zero_point_energy": -10.0, "thermal_enthalpy": 1.0, "minus_T_times_entropy": -3.9}, "the_same_rise_by_the_structures'_B3LYP-D4_kJ_per_mol": 120.9}, "rates": [{"celsius": 25, "barrier_by_ωB97M-V_kJ_per_mol": 106.5, "log10_of_the_rate_per_second_with_1_mol_per_L_of_etchant": {"ωB97M-V": -5.9, "PBE0-D3(BJ)": -6.6, "r²SCAN-D4": -5.4, "LC-ωPBE-D3(BJ)": -7.5, "ωB97M-V in C-PCM": -6.0}}, {"celsius": 80, "barrier_by_ωB97M-V_kJ_per_mol": 106.2, "log10_of_the_rate_per_second_with_1_mol_per_L_of_etchant": {"ωB97M-V": -2.8, "PBE0-D3(BJ)": -3.4, "r²SCAN-D4": -2.4, "LC-ωPBE-D3(BJ)": -4.2, "ωB97M-V in C-PCM": -3.0}}], "no_reactants'_complex": "By ωB97M-V at 25 °C, the lowest that was found lies above both the separate reactants and a saddle or held point that leads on from it, so it's left out, and the path starts from the separate reactants.", "another_path": {"mechanism": "associative: the centre takes a new group, and the bond breaks afterwards", "points": ["held point 1", "intermediate 1", "saddle 1", "intermediate 2", {"point": "saddle 3", "what": "Between the two ends of its descents, Si2–C5 breaks.", "unstable_mode_per_cm": "37i", "that_mode_mostly_changes": ["Si2–C5"], "free_energy_at_25_C_kJ_per_mol": {"ωB97M-V": 21.8, "PBE0-D3(BJ)": 43.6, "r²SCAN-D4": 22.2, "LC-ωPBE-D3(BJ)": 48.7, "ωB97M-V in C-PCM": 31.0}, "energy_without_thermal_terms_by_ωB97M-V_kJ_per_mol": -57.1, "centre": "Si2", "centre's_charge": 2.09, "centre's_neighbours": [{"atoms": "Si2–C5", "group": "C(F)(F)(F), which leaves", "length_ang": 3.69, "bond_order": 0.04, "charge": 0.31}, {"atoms": "Si2–F1", "group": "F", "length_ang": 1.622, "bond_order": 0.6, "charge": -0.6, "hydrogen_bonds_accepted": 0, "angle_from_the_leaving_atom": 174}, {"atoms": "Si2–F3", "group": "F", "length_ang": 1.664, "bond_order": 0.56, "charge": -0.63, "hydrogen_bonds_accepted": 0, "angle_from_the_leaving_atom": 80}, {"atoms": "Si2–F4", "group": "F", "length_ang": 1.631, "bond_order": 0.6, "charge": -0.6, "hydrogen_bonds_accepted": 0, "angle_from_the_leaving_atom": 68}, {"atoms": "Si2–F9", "group": "F", "length_ang": 1.641, "bond_order": 0.58, "charge": -0.59, "hydrogen_bonds_accepted": 1, "angle_from_the_leaving_atom": 69}, {"atoms": "Si2–F10", "group": "F", "length_ang": 1.71, "bond_order": 0.5, "charge": -0.6, "hydrogen_bonds_accepted": 1, "angle_from_the_leaving_atom": 94}]}, {"point": "intermediate 3", "what": "an intermediate with the bond broken and a new group on the centre", "molecules": "SiF₅⁻ + CF₃⁻ + H₃O⁺ + 2 H₂O", "free_energy_at_25_C_kJ_per_mol": {"ωB97M-V": 14.5, "PBE0-D3(BJ)": 28.9, "r²SCAN-D4": 13.1, "LC-ωPBE-D3(BJ)": 35.0, "ωB97M-V in C-PCM": 27.3}, "energy_without_thermal_terms_by_ωB97M-V_kJ_per_mol": -58.7, "centre": "Si2", "centre's_charge": 2.11, "centre's_neighbours": [{"atoms": "Si2–C5", "group": "C(F)(F)(F), which leaves", "length_ang": 5.041, "bond_order": 0, "charge": 0.4}, {"atoms": "Si2–F1", "group": "F", "length_ang": 1.664, "bond_order": 0.56, "charge": -0.63, "hydrogen_bonds_accepted": 0, "angle_from_the_leaving_atom": 110}, {"atoms": "Si2–F3", "group": "F", "length_ang": 1.623, "bond_order": 0.61, "charge": -0.6, "hydrogen_bonds_accepted": 0, "angle_from_the_leaving_atom": 141}, {"atoms": "Si2–F4", "group": "F", "length_ang": 1.716, "bond_order": 0.49, "charge": -0.6, "hydrogen_bonds_accepted": 1, "angle_from_the_leaving_atom": 70}, {"atoms": "Si2–F9", "group": "F", "length_ang": 1.633, "bond_order": 0.59, "charge": -0.59, "hydrogen_bonds_accepted": 1, "angle_from_the_leaving_atom": 93}, {"atoms": "Si2–F10", "group": "F", "length_ang": 1.623, "bond_order": 0.61, "charge": -0.6, "hydrogen_bonds_accepted": 0, "angle_from_the_leaving_atom": 32}], "imaginary_modes_counted_as_real_per_cm": ["13i"]}, {"point": "saddle 4", "what": "Between the two ends of its descents, H20 moves from O12 to C5.", "unstable_mode_per_cm": "968i", "that_mode_mostly_changes": ["O12–H20", "C5–H20"], "free_energy_at_25_C_kJ_per_mol": {"ωB97M-V": 14.8, "PBE0-D3(BJ)": 23.0, "r²SCAN-D4": 5.2, "LC-ωPBE-D3(BJ)": 29.2, "ωB97M-V in C-PCM": 34.2}, "energy_without_thermal_terms_by_ωB97M-V_kJ_per_mol": -48.5, "centre": "Si2", "centre's_charge": 2.1, "centre's_neighbours": [{"atoms": "Si2–C5", "group": "C(F)(F)(F), which leaves", "length_ang": 4.971, "bond_order": 0, "charge": 0.55}, {"atoms": "Si2–F1", "group": "F", "length_ang": 1.664, "bond_order": 0.56, "charge": -0.63, "hydrogen_bonds_accepted": 0, "angle_from_the_leaving_atom": 112}, {"atoms": "Si2–F3", "group": "F", "length_ang": 1.623, "bond_order": 0.61, "charge": -0.6, "hydrogen_bonds_accepted": 0, "angle_from_the_leaving_atom": 147}, {"atoms": "Si2–F4", "group": "F", "length_ang": 1.715, "bond_order": 0.49, "charge": -0.59, "hydrogen_bonds_accepted": 1, "angle_from_the_leaving_atom": 68}, {"atoms": "Si2–F9", "group": "F", "length_ang": 1.634, "bond_order": 0.59, "charge": -0.59, "hydrogen_bonds_accepted": 1, "angle_from_the_leaving_atom": 85}, {"atoms": "Si2–F10", "group": "F", "length_ang": 1.623, "bond_order": 0.61, "charge": -0.6, "hydrogen_bonds_accepted": 0, "angle_from_the_leaving_atom": 41}], "other_changing_bonds": [{"atoms": "C5–H20", "length_ang": 1.439, "bond_order": 0.47}, {"atoms": "O12–H20", "length_ang": 1.186, "bond_order": 0.42}]}, "the products' complex"], "barrier_at_25_C_kJ_per_mol": {"ωB97M-V": 114.4, "PBE0-D3(BJ)": 121.1, "r²SCAN-D4": 119.4, "LC-ωPBE-D3(BJ)": 129.0, "ωB97M-V in C-PCM": 116.7}}, "a_third_path": {"mechanism": "associative: the centre takes a new group, and the bond breaks afterwards", "points": [{"point": "held point 2", "what": "No lower saddle was found for this part, in which Si2–O12 forms and H14 moves from F9 to F10. In its place this is the structure relaxed with Si2–O12 held apart, from which DFT falls to the bonded side when it's let go.", "force_left_on_that_bond_eV_per_ang": 0.06, "free_energy_at_25_C_kJ_per_mol": {"ωB97M-V": 41.9, "PBE0-D3(BJ)": 41.7, "r²SCAN-D4": 36.0, "LC-ωPBE-D3(BJ)": 45.8, "ωB97M-V in C-PCM": 41.7}, "energy_without_thermal_terms_by_ωB97M-V_kJ_per_mol": -21.7, "centre": "Si2", "centre's_charge": 1.99, "centre's_neighbours": [{"atoms": "Si2–C5", "group": "C(F)(F)(F), which leaves", "length_ang": 1.919, "bond_order": 0.72, "charge": 0.57}, {"atoms": "Si2–F1", "group": "F", "length_ang": 1.581, "bond_order": 0.67, "charge": -0.56, "hydrogen_bonds_accepted": 0, "angle_from_the_leaving_atom": 106}, {"atoms": "Si2–F3", "group": "F", "length_ang": 1.573, "bond_order": 0.68, "charge": -0.55, "hydrogen_bonds_accepted": 0, "angle_from_the_leaving_atom": 111}, {"atoms": "Si2–F4", "group": "F", "length_ang": 1.574, "bond_order": 0.68, "charge": -0.55, "hydrogen_bonds_accepted": 0, "angle_from_the_leaving_atom": 111}, {"atoms": "Si2–O12", "group": "OH₂", "length_ang": 3.368, "bond_order": 0.03, "charge": -0.86, "hydrogen_bonds_accepted": 0, "angle_from_the_leaving_atom": 84}], "other_imaginary_modes_counted_as_real_per_cm": ["13i"]}, {"point": "intermediate 4", "what": "an adduct", "molecules": "SiCH₂OF₆ + HF₂⁻ + 2 H₂O", "free_energy_at_25_C_kJ_per_mol": {"ωB97M-V": -31.9, "PBE0-D3(BJ)": -36.4, "r²SCAN-D4": -45.8, "LC-ωPBE-D3(BJ)": -34.9, "ωB97M-V in C-PCM": -35.9}, "energy_without_thermal_terms_by_ωB97M-V_kJ_per_mol": -99.4, "centre": "Si2", "centre's_charge": 1.9, "centre's_neighbours": [{"atoms": "Si2–C5", "group": "C(F)(F)(F), which leaves", "length_ang": 1.954, "bond_order": 0.66, "charge": 0.55}, {"atoms": "Si2–F1", "group": "F", "length_ang": 1.629, "bond_order": 0.61, "charge": -0.59, "hydrogen_bonds_accepted": 0, "angle_from_the_leaving_atom": 118}, {"atoms": "Si2–F3", "group": "F", "length_ang": 1.673, "bond_order": 0.52, "charge": -0.64, "hydrogen_bonds_accepted": 0, "angle_from_the_leaving_atom": 92}, {"atoms": "Si2–F4", "group": "F", "length_ang": 1.679, "bond_order": 0.51, "charge": -0.64, "hydrogen_bonds_accepted": 0, "angle_from_the_leaving_atom": 88}, {"atoms": "Si2–O12", "group": "OH₂", "length_ang": 1.699, "bond_order": 0.61, "charge": -0.75, "hydrogen_bonds_accepted": 0, "angle_from_the_leaving_atom": 121}], "imaginary_modes_counted_as_real_per_cm": ["10i"]}, {"point": "held point 3", "what": "No lower saddle was found for this part, in which Si2–F9 forms and H14 moves from F9 to F10. In its place this is the structure relaxed with Si2–F9 held apart, from which DFT falls to the bonded side when it's let go.", "force_left_on_that_bond_eV_per_ang": 0.02, "free_energy_at_25_C_kJ_per_mol": {"ωB97M-V": -16.4, "PBE0-D3(BJ)": -13.3, "r²SCAN-D4": -25.0, "LC-ωPBE-D3(BJ)": -15.5, "ωB97M-V in C-PCM": -18.7}, "energy_without_thermal_terms_by_ωB97M-V_kJ_per_mol": -86.0, "centre": "Si2", "centre's_charge": 1.91, "centre's_neighbours": [{"atoms": "Si2–C5", "group": "C(F)(F)(F), which leaves", "length_ang": 1.971, "bond_order": 0.64, "charge": 0.55}, {"atoms": "Si2–F1", "group": "F", "length_ang": 1.624, "bond_order": 0.59, "charge": -0.6, "hydrogen_bonds_accepted": 0, "angle_from_the_leaving_atom": 94}, {"atoms": "Si2–F3", "group": "F", "length_ang": 1.639, "bond_order": 0.57, "charge": -0.6, "hydrogen_bonds_accepted": 0, "angle_from_the_leaving_atom": 89}, {"atoms": "Si2–F4", "group": "F", "length_ang": 1.639, "bond_order": 0.57, "charge": -0.6, "hydrogen_bonds_accepted": 0, "angle_from_the_leaving_atom": 89}, {"atoms": "Si2–F9", "group": "FH", "length_ang": 3.279, "bond_order": 0, "charge": -0.62, "hydrogen_bonds_accepted": 0, "angle_from_the_leaving_atom": 93}, {"atoms": "Si2–O12", "group": "OH₂", "length_ang": 1.765, "bond_order": 0.53, "charge": -0.73, "hydrogen_bonds_accepted": 0, "angle_from_the_leaving_atom": 171}]}, {"point": "intermediate 5", "what": "an adduct", "molecules": "SiCH₂OF₇⁻ + HF + 2 H₂O", "free_energy_at_25_C_kJ_per_mol": {"ωB97M-V": -82.4, "PBE0-D3(BJ)": -68.3, "r²SCAN-D4": -83.5, "LC-ωPBE-D3(BJ)": -73.8, "ωB97M-V in C-PCM": -81.9}, "energy_without_thermal_terms_by_ωB97M-V_kJ_per_mol": -164.0, "centre": "Si2", "centre's_charge": 1.86, "centre's_neighbours": [{"atoms": "Si2–C5", "group": "C(F)(F)(F), which leaves", "length_ang": 1.997, "bond_order": 0.61, "charge": 0.54}, {"atoms": "Si2–F1", "group": "F", "length_ang": 1.688, "bond_order": 0.5, "charge": -0.65, "hydrogen_bonds_accepted": 0, "angle_from_the_leaving_atom": 88}, {"atoms": "Si2–F3", "group": "F", "length_ang": 1.678, "bond_order": 0.52, "charge": -0.64, "hydrogen_bonds_accepted": 0, "angle_from_the_leaving_atom": 91}, {"atoms": "Si2–F4", "group": "F", "length_ang": 1.685, "bond_order": 0.51, "charge": -0.65, "hydrogen_bonds_accepted": 0, "angle_from_the_leaving_atom": 92}, {"atoms": "Si2–F9", "group": "F", "length_ang": 1.717, "bond_order": 0.49, "charge": -0.6, "hydrogen_bonds_accepted": 1, "angle_from_the_leaving_atom": 177}, {"atoms": "Si2–O11", "group": "OH₂", "length_ang": 1.9, "bond_order": 0.38, "charge": -0.7, "hydrogen_bonds_accepted": 0, "angle_from_the_leaving_atom": 89}]}, {"point": "saddle 5", "what": "Between the two ends of its descents, Si2–O11 breaks.", "unstable_mode_per_cm": "44i", "that_mode_mostly_changes": ["Si2–O11"], "free_energy_at_25_C_kJ_per_mol": {"ωB97M-V": -54.2, "PBE0-D3(BJ)": -44.2, "r²SCAN-D4": -54.3, "LC-ωPBE-D3(BJ)": -45.3, "ωB97M-V in C-PCM": -58.6}, "energy_without_thermal_terms_by_ωB97M-V_kJ_per_mol": -128.2, "centre": "Si2", "centre's_charge": 1.93, "centre's_neighbours": [{"atoms": "Si2–C5", "group": "C(F)(F)(F), which leaves", "length_ang": 1.976, "bond_order": 0.62, "charge": 0.54}, {"atoms": "Si2–F1", "group": "F", "length_ang": 1.629, "bond_order": 0.58, "charge": -0.6, "hydrogen_bonds_accepted": 0, "angle_from_the_leaving_atom": 93}, {"atoms": "Si2–F3", "group": "F", "length_ang": 1.64, "bond_order": 0.57, "charge": -0.6, "hydrogen_bonds_accepted": 0, "angle_from_the_leaving_atom": 88}, {"atoms": "Si2–F4", "group": "F", "length_ang": 1.681, "bond_order": 0.54, "charge": -0.6, "hydrogen_bonds_accepted": 1, "angle_from_the_leaving_atom": 173}, {"atoms": "Si2–F10", "group": "F", "length_ang": 1.642, "bond_order": 0.57, "charge": -0.6, "hydrogen_bonds_accepted": 0, "angle_from_the_leaving_atom": 88}, {"atoms": "Si2–O11", "group": "OH₂", "length_ang": 3.128, "bond_order": 0.04, "charge": -0.71, "hydrogen_bonds_accepted": 1, "angle_from_the_leaving_atom": 88}]}, "intermediate 1", "saddle 1", "intermediate 2", "saddle 2", "the products' complex"], "barrier_at_25_C_kJ_per_mol": {"ωB97M-V": 106.5, "PBE0-D3(BJ)": 110.6, "r²SCAN-D4": 103.8, "LC-ωPBE-D3(BJ)": 116.0, "ωB97M-V in C-PCM": 107.2}}, "net_reaction": {"about": "That bond's reaction with the neutral reagent, between separate molecules in the continuum with no explicit water, each at 1 mol/L but for water, which is pure. Against eight measured equilibria, ωB97M-V's net reactions are 28 kJ/mol (109%) too favourable for the four in which HF replaces a borate's OH, and 6 (47%) off on average for the rest. Against the NBS tables (Wagman et al., J. Phys. Chem. Ref. Data 11, Suppl. 2, 1982), ωB97M-V in SMD hydrates a lone HF 14 kJ/mol (43%) too weakly, and a water 4 kJ/mol (16%) too strongly, which by itself makes the side with HF too high.", "smiles": "F + FC(F)(F)[Si](F)(F)F >> FC(F)F + F[Si](F)(F)F", "free_energy_at_25_C_kJ_per_mol": {"ωB97M-V": -180.6, "PBE0-D3(BJ)": -177.1, "r²SCAN-D4": -184.0, "LC-ωPBE-D3(BJ)": -177.4, "CCSD(T)": -187.6, "ωB97M-V in C-PCM": -180.6}, "energy_without_thermal_terms_by_ωB97M-V_kJ_per_mol": -179.9}, "other_saddles_or_held_points": {"about": "These are the structures' own B3LYP-D4 energies, with no thermal terms, above the separate reactants. None is on the paths above.", "list": [{"between": ["the products' complex", "intermediate 5"], "is_a_saddle": true, "energy_kJ_per_mol": -21.0, "changing_bonds_ang": ["Si–C 2.94", "C–H 1.88", "F–H 1.04", "O–H 1.36", "O–H 1.06", "O–H 1.44"]}]}, "starts_in_the_search": 6869, "series": ["SiF₃ bound to an organic group, in which what changes is the group that leaves", "SiF₃–CF₃ with each etchant"], "structures_ang": {"the separate cluster": ["F -0.394 -0.117 -1.881", "C 0.324 -0.455 -0.791", "F 0.248 -1.794 -0.653", "F 1.613 -0.145 -1.042", "Si -0.317 0.445 0.772", "F -0.118 1.998 0.601", "F 0.491 -0.057 2.028", "F -1.848 0.126 0.965"], "held point 1": ["F -0.618 -0.417 -0.432", "Si 0.274 -1.573 -1.019", "F 0.569 -2.666 0.075", "F 1.617 -1.001 -1.608", "C -0.701 -2.401 -2.443", "F -0.974 -1.521 -3.430", "F -0.012 -3.423 -2.993", "F -1.879 -2.897 -2.007", "F 1.901 -0.198 1.471", "F 0.150 -0.567 2.896", "O -0.939 2.801 0.294", "O -1.941 1.117 2.311", "O 1.658 1.982 0.012", "H -1.197 0.511 2.516", "H -1.373 2.612 -0.552", "H 0.002 2.519 0.166", "H 0.996 -0.394 2.213", "H -1.598 1.698 1.596", "H 1.784 1.180 0.582", "H 2.283 2.639 0.353"], "intermediate 1": ["F 0.790 -0.568 1.280", "Si 0.329 -1.858 0.393", "F -0.698 -1.675 -0.873", "F 0.865 -3.348 0.787", "C -1.226 -2.099 1.579", "F -0.893 -2.308 2.890", "F -2.066 -1.018 1.592", "F -2.016 -3.162 1.239", "F 1.640 -1.633 -0.635", "F 2.035 2.461 0.054", "O -0.699 2.481 0.621", "O 1.664 0.943 -1.780", "O -1.028 1.138 -1.771", "H 1.825 0.030 -1.470", "H -1.051 3.384 0.644", "H 0.271 2.588 0.537", "H 0.673 0.997 -1.893", "H 1.913 1.801 -0.730", "H -1.039 1.617 -0.907", "H -1.290 0.228 -1.556"], "saddle 1": ["F 0.452 -0.773 -0.117", "Si 1.442 -0.018 -1.192", "F 2.914 -0.716 -1.135", "F 1.457 1.166 -2.330", "C 0.779 -1.261 -2.578", "F 1.522 -1.231 -3.728", "F -0.508 -1.032 -2.980", "F 0.799 -2.572 -2.185", "F 1.794 1.132 -0.020", "F -1.094 1.397 -1.086", "O -2.562 0.096 0.365", "O -1.391 -0.306 2.734", "O 1.038 0.951 2.648", "H -0.504 0.138 2.720", "H -3.394 0.561 0.543", "H -1.699 0.872 -0.480", "H -1.200 -1.247 2.868", "H -2.139 -0.058 1.260", "H 1.306 1.040 1.712", "H 0.988 1.861 2.981"], "intermediate 2": ["F 2.395 1.736 -0.355", "Si 1.200 0.618 -0.775", "F 0.218 1.188 0.523", "F 1.873 -0.554 0.285", "C 0.285 1.903 -2.006", "F -1.027 2.159 -1.680", "F 0.857 3.150 -2.086", "F 0.222 1.481 -3.312", "F -0.056 -0.529 -1.201", "F 2.149 0.031 -2.048", "O 0.712 -2.570 1.643", "O -1.442 -1.791 0.536", "O -1.976 0.347 1.812", "H -2.776 0.816 1.528", "H -0.652 -2.191 1.070", "H 1.243 -1.849 1.232", "H -0.979 -1.345 -0.238", "H -1.783 -0.993 1.096", "H 0.763 -2.420 2.600", "H -1.224 0.812 1.376"], "saddle 2": ["F 1.748 2.144 1.578", "Si 1.537 0.500 1.580", "F 0.493 0.644 2.860", "F 2.092 0.461 -0.004", "C -0.777 1.581 0.149", "F -1.276 2.558 1.020", "F -0.002 2.338 -0.726", "F -1.918 1.332 -0.663", "F 2.921 0.110 2.360", "F 0.986 -1.060 1.351", "O -1.217 -1.934 -1.514", "O 0.936 -0.760 -2.165", "O -1.650 -1.074 0.763", "H -1.169 -0.194 0.699", "H -1.936 -1.657 -2.110", "H -1.079 -1.597 1.350", "H 0.788 -0.056 -2.817", "H -0.351 -1.438 -1.811", "H -1.452 -1.586 -0.517", "H 1.324 -0.312 -1.382"], "the products' complex": ["F -0.631 2.552 0.142", "Si 0.144 1.698 -1.081", "F 0.767 0.652 -2.259", "F 1.414 2.783 -1.210", "C 1.355 -2.150 -0.743", "F 1.550 -3.175 -1.598", "F 0.272 -2.444 0.002", "F 2.417 -2.105 0.085", "F 0.990 0.793 0.108", "F -0.759 2.498 -2.257", "O -1.296 0.448 -0.927", "O 0.265 0.127 2.620", "O -2.144 -0.233 1.425", "H 0.639 0.371 1.745", "H -1.160 -0.380 -1.414", "H -2.790 0.396 1.781", "H -1.336 -0.135 1.992", "H -1.636 0.203 0.002", "H 1.226 -1.202 -1.278", "H 0.713 -0.697 2.867"], "saddle 3": ["F -0.469 -3.706 1.541", "Si -0.253 -2.442 0.548", "F 0.248 -3.378 -0.734", "F -1.613 -2.050 -0.262", "C 0.321 0.175 -1.990", "F -0.615 1.182 -2.444", "F 0.517 -0.528 -3.185", "F 1.521 0.977 -1.969", "F 1.263 -1.826 0.674", "F -0.729 -1.335 1.761", "O -0.246 1.251 1.696", "O 2.101 0.932 0.775", "O -1.627 2.368 -0.125", "H 2.017 1.076 -0.189", "H 0.726 1.196 1.329", "H -0.831 1.695 0.963", "H 2.138 -0.039 0.858", "H -2.575 2.176 -0.041", "H -0.535 0.304 1.775", "H -1.358 1.974 -0.981"], "intermediate 3": ["F 1.329 3.475 -0.343", "Si 0.437 2.340 -1.170", "F 0.083 3.411 -2.336", "F -0.473 1.163 -2.025", "C -1.766 -0.845 2.057", "F -2.238 -1.521 0.845", "F -2.292 -1.695 3.027", "F -2.653 0.229 2.101", "F 1.752 1.385 -1.327", "F -0.559 2.144 0.096", "O 1.774 -1.362 -0.528", "O 1.010 -0.352 2.147", "O -0.640 -1.308 -1.243", "H -0.700 -0.369 -1.576", "H 0.352 -1.422 -0.934", "H 2.338 -2.078 -0.863", "H 1.357 -0.748 1.329", "H 2.118 -0.535 -0.912", "H -1.233 -1.386 -0.447", "H 0.003 -0.526 2.103"], "saddle 4": ["F 1.304 3.527 -0.163", "Si 0.418 2.396 -1.004", "F 0.227 3.411 -2.255", "F -0.482 1.218 -1.866", "C -1.721 -0.905 2.036", "F -2.091 -1.687 0.904", "F -2.165 -1.683 3.084", "F -2.630 0.131 1.988", "F 1.690 1.370 -1.001", "F -0.701 2.347 0.171", "O 1.846 -1.463 -0.745", "O 0.821 -0.251 2.084", "O -0.580 -1.310 -1.311", "H -0.655 -0.341 -1.542", "H 0.440 -1.456 -1.066", "H 2.377 -1.984 -1.370", "H 1.239 -0.773 1.383", "H 2.113 -0.533 -0.876", "H -1.126 -1.465 -0.503", "H -0.326 -0.550 2.050"], "held point 2": ["F 2.279 0.576 2.628", "Si 1.171 0.934 1.560", "F 0.543 -0.414 1.046", "F 0.102 1.854 2.259", "C 2.067 1.873 0.146", "F 2.927 2.776 0.670", "F 2.795 1.017 -0.605", "F 1.245 2.538 -0.681", "F -2.847 -0.437 1.267", "F -2.141 -2.557 0.783", "O -0.468 -2.709 -1.253", "O -1.578 1.375 -0.336", "O -0.211 -0.165 -2.245", "H -2.502 -1.473 1.036", "H -1.075 -2.669 -0.469", "H 0.368 -3.057 -0.909", "H -2.038 0.720 0.231", "H -1.110 0.839 -1.014", "H -0.255 -1.087 -1.887", "H 0.730 0.065 -2.225"], "intermediate 4": ["F -2.614 1.677 -1.084", "Si -1.084 1.519 -0.549", "F -1.581 1.705 1.037", "F -0.525 1.297 -2.116", "C 0.015 3.132 -0.455", "F 1.341 2.827 -0.579", "F -0.085 3.862 0.683", "F -0.265 3.998 -1.470", "F 0.924 -3.197 1.963", "F 1.774 -3.400 -0.146", "O 0.802 -1.519 -1.662", "O -0.444 0.000 -0.139", "O -0.516 -1.034 2.122", "H 1.355 -3.307 0.911", "H 0.210 -1.933 -2.311", "H 1.173 -2.264 -1.114", "H -0.484 -0.414 0.840", "H 0.072 -0.635 -0.818", "H 0.044 -1.859 2.100", "H -0.111 -0.453 2.786"], "held point 3": ["F -0.427 2.101 -1.577", "Si 0.111 1.244 -0.307", "F -1.008 1.288 0.890", "F 1.585 0.602 -0.626", "C 1.016 2.784 0.526", "F 1.969 3.345 -0.279", "F 1.663 2.482 1.693", "F 0.169 3.810 0.840", "F 0.990 -0.796 2.106", "F 1.874 -2.565 0.901", "O 0.816 -2.281 -1.394", "O -0.584 -0.287 -0.843", "O -2.943 -1.122 -0.178", "H 1.395 -1.593 1.565", "H 0.260 -3.050 -1.592", "H 1.256 -2.475 -0.508", "H -0.001 -1.125 -1.106", "H -1.514 -0.577 -0.556", "H -2.998 -1.333 0.768", "H -3.628 -0.450 -0.322"], "intermediate 5": ["F 0.282 -0.954 -0.719", "Si -0.899 -1.028 0.485", "F -0.670 -2.664 0.783", "F -2.100 -0.882 1.658", "C -2.238 -1.427 -0.942", "F -2.382 -0.450 -1.896", "F -3.515 -1.663 -0.503", "F -1.917 -2.550 -1.667", "F 0.284 -0.607 1.657", "F 3.015 1.725 -0.341", "O -1.177 0.828 0.188", "O 2.848 -0.154 1.160", "O 0.477 2.292 -1.155", "H 2.953 0.936 0.310", "H 3.253 0.036 2.021", "H -1.435 1.338 0.972", "H 1.894 -0.343 1.345", "H 1.410 2.100 -0.912", "H -0.497 1.373 -0.341", "H 0.415 2.094 -2.102"], "saddle 5": ["F -3.264 -0.392 -0.208", "Si -1.663 -0.169 -0.411", "F -1.370 0.989 -1.535", "F -1.562 1.002 0.791", "C -1.561 -1.518 -1.852", "F -0.301 -1.701 -2.360", "F -1.969 -2.763 -1.461", "F -2.338 -1.216 -2.936", "F 2.089 2.161 -2.139", "F -0.801 -1.190 0.543", "O 1.415 0.264 -0.764", "O 0.026 0.792 3.060", "O 2.370 0.293 1.738", "H -0.589 0.890 2.306", "H 1.828 1.375 -1.574", "H 1.615 -0.592 -1.172", "H 1.558 0.460 2.281", "H 0.010 1.651 3.510", "H 1.809 0.236 0.153", "H 2.697 -0.572 2.029"]}, "run_times": ["search by a learned potential (OrbMol-v2) plus a model of solvation, 2 runs (12 to 20 atoms): 333 to 1,155 s each on 16 vCPUs (AMD EPYC).", "convergence of saddles, with the descents to their ends, by B3LYP-D4 in C-PCM water, in PySCF, 9 runs (20 atoms): 398 to 893 s each on 8 vCPUs (AMD EPYC, Intel Xeon).", "relaxation of the lowest candidates by B3LYP-D4 in C-PCM water, in PySCF, 7 runs (20 atoms): 287 to 665 s each on 8 vCPUs (AMD EPYC, Intel Xeon).", "vibrations by B3LYP-D4 in C-PCM water, in PySCF, 15 runs (20 atoms): 377 to 841 s each on 16 vCPUs (AMD EPYC, Intel Xeon).", "def2-TZVPD single points in PySCF, in four functionals in SMD water, and in ωB97M-V also in C-PCM and a vacuum, 21 runs (2 to 20 atoms): 11 to 947 s each on 4 vCPUs (AMD EPYC, Intel Xeon).", "search by a learned potential (OrbMol-v2) plus a model of solvation, 4 runs (2 to 8 atoms): 11 to 22 s each on 4 vCPUs (AMD EPYC, Intel Xeon).", "relaxation of the lowest candidates by B3LYP-D4 in C-PCM water, in PySCF, 5 runs (2 to 12 atoms): 12 to 105 s each on 4 vCPUs (AMD EPYC, Intel Xeon).", "vibrations by B3LYP-D4 in C-PCM water, in PySCF, 5 runs (2 to 12 atoms): 7 to 189 s each on 4 vCPUs (AMD EPYC)."]}